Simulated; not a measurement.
{"formula": "Ti2GaB2", "space_group": "Cmmm", "property": "electric field gradients and quadrupole couplings", "method": {"name": "r²SCAN", "program": "dft", "known_error": "In our tests on 74 crystals, 83 quadrupole couplings of various elements lay typically 10% from the measured ones, and within 25% four times in five, though small ones can be far off."}, "notes": ["The gradients are for atoms at rest. Vzz is the tensor's principal value of largest size. A coupling is the size of eQVzz/h, for the isotope's tabulated quadrupole moment Q (Stone, IAEA, INDC(NDS)-0833, 2021)."], "caution": "Some of these results are doubtful; see the notes after them.", "values": {"sites": {"Ti": {"Vzz_1e21_V_per_m2": -1.17, "asymmetry": 0.09, "isotope": "49Ti", "quadrupole_coupling_size_MHz": 6.98, "highest_NQR_line_MHz": 1.49}, "Ga": {"Vzz_1e21_V_per_m2": 1.29, "asymmetry": 0.82, "Vzz_axis": "along a", "isotope": "69Ga", "quadrupole_coupling_size_MHz": 5.35, "highest_NQR_line_MHz": 2.96}, "B": {"Vzz_1e21_V_per_m2": 0.62, "asymmetry": 0.17, "isotope": "11B", "quadrupole_coupling_size_MHz": 0.606, "highest_NQR_line_MHz": 0.305}}}, "structure": {"cell": {"a": 3.03, "b": 11.13, "c": 3.316}, "sites": [["Ti", "4i", 0, 0.1417, 0], ["Ga", "2c", 0.5, 0, 0.5], ["B", "4j", 0, 0.2882, 0.5]], "relaxed_in": "r²SCAN", "starting_structure": "a calculated one from the Open Quantum Materials Database"}, "ground_state": {"method": "r²SCAN", "program": "dft", "energy_above_hull_meV_per_atom": 69, "magnetic_order": "none"}, "notes_on_the_results": {"notes": ["By Löwdin's projections, Ga's p orbital along the axis of Vzz holds 0.83 electrons, and the two across it 0.79 each on average. These counts move charge from anions to cations, so they compare only between sites with like neighbours, and to about 0.03 electron. In our tests an imbalance of under 0.2 electron followed the gradient poorly.", "At Ti and B, a coarser mesh of k-points may change the gradient by up to a quarter, or by 0.04 × 10²¹ V/m² where it is small.", "Where the asymmetry is near 1, Vzz's sign and axis say little."]}, "run_times": {"this_property": ["r²SCAN single point with electric field gradients (5 atoms, 7,200 k-points): 9 s on 16 vCPUs (AMD EPYC).", "r²SCAN single point with electric field gradients (5 atoms, 3,234 k-points): 18 s on 4 vCPUs (Intel Xeon).", "r²SCAN single point (5 atoms, 1,728 k-points): 13 s on 4 vCPUs (Intel Xeon).", "Together these used 4.5 vCPU-minutes."]}}